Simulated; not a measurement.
{"series": "Pairs of H in oxygen vacancies in amorphous In–Ga–Zn oxides with In:Zn = 1:1", "what_changes": "Ga's share of the cations, and the rate of cooling where the members' names differ in it", "about": "These values are gathered from the members' own records, and the series may have further members that aren't given here. A pair of members is compared in the methods that have both. The methods disagree on it if two put it in opposite orders, each by more than any stated margin, and it's otherwise too close to tell if one is within that margin. Signs are counted likewise. A percentage is null where the mean size is within the margin. Agreement between methods doesn't show that they're right.", "quantities": [{"quantity": "the share of sites that aren't at charge +2 with the Fermi level at the conduction edge, before any hop, in %", "methods_and_checks": ["Plane-wave PAW DFT, in periodic amorphous cells of about 72 metal atoms that a learned potential quenched and r²SCAN relaxed. r²SCAN found the structures, and the hybrids are single points there. DD-PBE0 has 1/ε∞ of exact exchange, and HISS is a double range-separated hybrid. \"HSE06, relaxed\" is no single point, but has each structure converged again in HSE06. At each charge DFT relaxed starting structures about the site, and for a full shell that stayed there a learned potential proposed more. The lowest form at the site was taken, which needn't be the lowest in the cell. Where hops were searched, it then settled, step by step, into any lower minimum that it reaches with its electrons kept, either over less than 0.2 eV or, if that minimum is no hop away, by a way no higher than its lowest hop. Values are for the settled form unless they say otherwise. At charge 0 only forms with both H on metals were searched, and others may lie lower. At +2, which was searched less widely, the pair is H₂, or one H on metal with a hydroxyl near it. A formation energy has the Fermi level at the conduction edge, counts O from ½O₂ and H from ½H₂ at rest, and has Kumagai and Oba's correction for a charge's images. A level (q/q′) is the Fermi level at which those charges tie. Levels are counted from the same method's conduction edge in the perfect cell, with its atoms at rest, so a negative one is in the gap and a positive one in the band. A site that traps nothing in r²SCAN counts as a donor in the hybrids too, in which no search was made. From each method's conduction edge, 29 levels lay on average 0.57 eV higher in r²SCAN than in the RPA with G₀W₀'s edge, and 0.40 higher in HSE06 (19 and 14% of G₀W₀'s gap). DD-PBE0's and HISS's differed from the RPA's by 2 and 5% of it (root mean squares), though their gaps are 17% wider. In a larger sample r²SCAN's offset from the RPA was about 60% greater in Ga₂O₃ than in In-rich films, and HSE06's 35% (from seven and eight levels), so both probably understate a fall in levels with Ga. Shallow forms may ionise in a larger cell, and are commonest in films with little Ga. We found no measured thermodynamic level or formation energy of this defect in an amorphous film, so those and their trends with composition are unchecked. HSE06's gap of amorphous InGaZnO₄ is 21% under measured ones, and DD-PBE0's and HISS's are 8 to 9% over."], "members": [{"member": "In:Ga:Zn = 1:0:1, cooled at 10 K/ps", "note": "Of 7 sites.", "r²SCAN": 0.0, "HSE06": 0.0, "DD-PBE0": 0.0, "HISS": 0.0}, {"member": "In:Ga:Zn = 2:1:2, cooled at 10 K/ps", "note": "Of 7 sites.", "r²SCAN": 0.0, "HSE06": 0.0, "DD-PBE0": 0.0, "HISS": 0.0}, {"member": "In:Ga:Zn = 1:1:1, cooled at 10 K/ps", "note": "Of 16 sites.", "r²SCAN": 0.0, "HSE06": 0.0, "DD-PBE0": 31.0, "HISS": 25.0}, {"member": "In:Ga:Zn = 1:2:1, cooled at 10 K/ps", "note": "Of 8 sites.", "r²SCAN": 0.0, "HSE06": 0.0, "DD-PBE0": 50.0, "HISS": 38.0}, {"member": "In:Ga:Zn = 1:4:1, cooled at 10 K/ps", "note": "Of 8 sites.", "r²SCAN": 12.0, "HSE06": 38.0, "DD-PBE0": 88.0, "HISS": 88.0}], "agreement": {"margin": 26.0, "all methods": {"on_each_member's_sign": {"agree": 0, "disagree": 0, "too_close_to_tell": 5}, "on_each_pair's_order": {"agree": 0, "disagree": 0, "too_close_to_tell": 10}}, "HSE06 against r²SCAN": {"on_each_member's_sign": {"agree": 0, "disagree": 0, "too_close_to_tell": 5}, "on_each_pair's_order": {"agree": 0, "disagree": 0, "too_close_to_tell": 10}, "mean_difference": 5.2, "mean_absolute_difference_as_percent_of_the_mean_size": null, "mean_absolute_difference_in_changes_between_members_as_percent_of_their_mean_size": null}, "DD-PBE0 against r²SCAN": {"on_each_member's_sign": {"agree": 0, "disagree": 0, "too_close_to_tell": 5}, "on_each_pair's_order": {"agree": 0, "disagree": 0, "too_close_to_tell": 10}, "mean_difference": 31.4, "mean_absolute_difference_as_percent_of_the_mean_size": null, "mean_absolute_difference_in_changes_between_members_as_percent_of_their_mean_size": null}, "HISS against r²SCAN": {"on_each_member's_sign": {"agree": 0, "disagree": 0, "too_close_to_tell": 5}, "on_each_pair's_order": {"agree": 0, "disagree": 0, "too_close_to_tell": 10}, "mean_difference": 27.8, "mean_absolute_difference_as_percent_of_the_mean_size": null, "mean_absolute_difference_in_changes_between_members_as_percent_of_their_mean_size": null}}}, {"quantity": "the mean over sites of the level (+2/0) from the conduction edge, in eV", "methods_and_checks": ["Plane-wave PAW DFT, in periodic amorphous cells of about 72 metal atoms that a learned potential quenched and r²SCAN relaxed. r²SCAN found the structures, and the hybrids are single points there. DD-PBE0 has 1/ε∞ of exact exchange, and HISS is a double range-separated hybrid. \"HSE06, relaxed\" is no single point, but has each structure converged again in HSE06. At each charge DFT relaxed starting structures about the site, and for a full shell that stayed there a learned potential proposed more. The lowest form at the site was taken, which needn't be the lowest in the cell. Where hops were searched, it then settled, step by step, into any lower minimum that it reaches with its electrons kept, either over less than 0.2 eV or, if that minimum is no hop away, by a way no higher than its lowest hop. Values are for the settled form unless they say otherwise. At charge 0 only forms with both H on metals were searched, and others may lie lower. At +2, which was searched less widely, the pair is H₂, or one H on metal with a hydroxyl near it. A formation energy has the Fermi level at the conduction edge, counts O from ½O₂ and H from ½H₂ at rest, and has Kumagai and Oba's correction for a charge's images. A level (q/q′) is the Fermi level at which those charges tie. Levels are counted from the same method's conduction edge in the perfect cell, with its atoms at rest, so a negative one is in the gap and a positive one in the band. A site that has no such form, as one that traps nothing, has no value. Two sites of a cell that give the same values, as where they lead to one form, count once. The methods share their sites, so they can agree on a difference that is only the sites' scatter, and the margin is only about one standard error of a difference. From each method's conduction edge, 29 levels lay on average 0.57 eV higher in r²SCAN than in the RPA with G₀W₀'s edge, and 0.40 higher in HSE06 (19 and 14% of G₀W₀'s gap). DD-PBE0's and HISS's differed from the RPA's by 2 and 5% of it (root mean squares), though their gaps are 17% wider. In a larger sample r²SCAN's offset from the RPA was about 60% greater in Ga₂O₃ than in In-rich films, and HSE06's 35% (from seven and eight levels), so both probably understate a fall in levels with Ga. Shallow forms may ionise in a larger cell, and are commonest in films with little Ga. We found no measured thermodynamic level or formation energy of this defect in an amorphous film, so those and their trends with composition are unchecked. HSE06's gap of amorphous InGaZnO₄ is 21% under measured ones, and DD-PBE0's and HISS's are 8 to 9% over."], "members": [{"member": "In:Ga:Zn = 1:0:1, cooled at 10 K/ps", "note": "Over 7 of 7 sites, with a standard error of about 0.10.", "r²SCAN": 1.21, "HSE06": 1.07, "DD-PBE0": 0.77, "HISS": 0.73}, {"member": "In:Ga:Zn = 2:1:2, cooled at 10 K/ps", "note": "Over 7 of 7 sites, with a standard error of about 0.04.", "r²SCAN": 0.9, "HSE06": 0.76, "DD-PBE0": 0.4, "HISS": 0.43}, {"member": "In:Ga:Zn = 1:1:1, cooled at 10 K/ps", "note": "Over 14 of 16 sites, with a standard error of about 0.06.", "r²SCAN": 0.75, "HSE06": 0.58, "DD-PBE0": 0.18, "HISS": 0.22, "HSE06, relaxed": 0.55}, {"member": "In:Ga:Zn = 1:2:1, cooled at 10 K/ps", "note": "Over 8 of 8 sites, with a standard error of about 0.06.", "r²SCAN": 0.7, "HSE06": 0.53, "DD-PBE0": 0.08, "HISS": 0.17, "HSE06, relaxed": 0.49}, {"member": "In:Ga:Zn = 1:4:1, cooled at 10 K/ps", "note": "Over 7 of 8 sites, with a standard error of about 0.13.", "r²SCAN": 0.38, "HSE06": 0.17, "DD-PBE0": -0.31, "HISS": -0.23, "HSE06, relaxed": 0.14}], "agreement": {"margin": 0.18, "all methods": {"on_each_member's_sign": {"agree": 2, "disagree": 1, "too_close_to_tell": 2}, "on_each_pair's_order": {"agree": 8, "disagree": 0, "too_close_to_tell": 2}}, "HSE06 against r²SCAN": {"on_each_member's_sign": {"agree": 4, "disagree": 0, "too_close_to_tell": 1}, "on_each_pair's_order": {"agree": 8, "disagree": 0, "too_close_to_tell": 2}, "mean_difference": -0.166, "mean_absolute_difference_as_percent_of_the_mean_size": 21.1, "mean_absolute_difference_in_changes_between_members_as_percent_of_their_mean_size": 9.1}, "DD-PBE0 against r²SCAN": {"on_each_member's_sign": {"agree": 2, "disagree": 1, "too_close_to_tell": 2}, "on_each_pair's_order": {"agree": 8, "disagree": 0, "too_close_to_tell": 2}, "mean_difference": -0.564, "mean_absolute_difference_as_percent_of_the_mean_size": 71.6, "mean_absolute_difference_in_changes_between_members_as_percent_of_their_mean_size": 33.3}, "HISS against r²SCAN": {"on_each_member's_sign": {"agree": 3, "disagree": 1, "too_close_to_tell": 1}, "on_each_pair's_order": {"agree": 8, "disagree": 0, "too_close_to_tell": 2}, "mean_difference": -0.524, "mean_absolute_difference_as_percent_of_the_mean_size": 66.5, "mean_absolute_difference_in_changes_between_members_as_percent_of_their_mean_size": 17.7}, "HSE06, relaxed against r²SCAN": {"on_each_member's_sign": {"agree": 2, "disagree": 0, "too_close_to_tell": 1}, "on_each_pair's_order": {"agree": 2, "disagree": 0, "too_close_to_tell": 1}, "mean_difference": -0.217, "mean_absolute_difference_as_percent_of_the_mean_size": 35.5, "mean_absolute_difference_in_changes_between_members_as_percent_of_their_mean_size": 10.8}}}, {"quantity": "the mean over sites of the level (+2/0) from the conduction edge once each charge has made the most downhill of its lowest few hops, if any, in eV", "methods_and_checks": ["Plane-wave PAW DFT, in periodic amorphous cells of about 72 metal atoms that a learned potential quenched and r²SCAN relaxed. r²SCAN found the structures, and the hybrids are single points there. DD-PBE0 has 1/ε∞ of exact exchange, and HISS is a double range-separated hybrid. \"HSE06, relaxed\" is no single point, but has each structure converged again in HSE06. At each charge DFT relaxed starting structures about the site, and for a full shell that stayed there a learned potential proposed more. The lowest form at the site was taken, which needn't be the lowest in the cell. Where hops were searched, it then settled, step by step, into any lower minimum that it reaches with its electrons kept, either over less than 0.2 eV or, if that minimum is no hop away, by a way no higher than its lowest hop. Values are for the settled form unless they say otherwise. At charge 0 only forms with both H on metals were searched, and others may lie lower. At +2, which was searched less widely, the pair is H₂, or one H on metal with a hydroxyl near it. A formation energy has the Fermi level at the conduction edge, counts O from ½O₂ and H from ½H₂ at rest, and has Kumagai and Oba's correction for a charge's images. A level (q/q′) is the Fermi level at which those charges tie. Levels are counted from the same method's conduction edge in the perfect cell, with its atoms at rest, so a negative one is in the gap and a positive one in the band. A site that has no such form, as one that traps nothing, has no value. Two sites of a cell that give the same values, as where they lead to one form, count once. The methods share their sites, so they can agree on a difference that is only the sites' scatter, and the margin is only about one standard error of a difference. From each method's conduction edge, 29 levels lay on average 0.57 eV higher in r²SCAN than in the RPA with G₀W₀'s edge, and 0.40 higher in HSE06 (19 and 14% of G₀W₀'s gap). DD-PBE0's and HISS's differed from the RPA's by 2 and 5% of it (root mean squares), though their gaps are 17% wider. In a larger sample r²SCAN's offset from the RPA was about 60% greater in Ga₂O₃ than in In-rich films, and HSE06's 35% (from seven and eight levels), so both probably understate a fall in levels with Ga. Shallow forms may ionise in a larger cell, and are commonest in films with little Ga. We found no measured thermodynamic level or formation energy of this defect in an amorphous film, so those and their trends with composition are unchecked. HSE06's gap of amorphous InGaZnO₄ is 21% under measured ones, and DD-PBE0's and HISS's are 8 to 9% over."], "members": [{"member": "In:Ga:Zn = 1:0:1, cooled at 10 K/ps", "note": "Over 7 of 7 sites, with a standard error of about 0.13.", "r²SCAN": 1.03, "HSE06": 0.89, "DD-PBE0": 0.6, "HISS": 0.57}, {"member": "In:Ga:Zn = 2:1:2, cooled at 10 K/ps", "note": "Over 7 of 7 sites, with a standard error of about 0.06.", "r²SCAN": 0.79, "HSE06": 0.62, "DD-PBE0": 0.27, "HISS": 0.31}, {"member": "In:Ga:Zn = 1:1:1, cooled at 10 K/ps", "note": "Over 14 of 16 sites, with a standard error of about 0.07.", "r²SCAN": 0.67, "HSE06": 0.49, "DD-PBE0": 0.1, "HISS": 0.18, "HSE06, relaxed": 0.46}, {"member": "In:Ga:Zn = 1:2:1, cooled at 10 K/ps", "note": "Over 8 of 8 sites, with a standard error of about 0.08.", "r²SCAN": 0.6, "HSE06": 0.41, "DD-PBE0": -0.03, "HISS": 0.07, "HSE06, relaxed": 0.38}, {"member": "In:Ga:Zn = 1:4:1, cooled at 10 K/ps", "note": "Over 7 of 8 sites, with a standard error of about 0.10.", "r²SCAN": 0.33, "HSE06": 0.1, "DD-PBE0": -0.38, "HISS": -0.29, "HSE06, relaxed": 0.07}], "agreement": {"margin": 0.18, "all methods": {"on_each_member's_sign": {"agree": 2, "disagree": 1, "too_close_to_tell": 2}, "on_each_pair's_order": {"agree": 8, "disagree": 0, "too_close_to_tell": 2}}, "HSE06 against r²SCAN": {"on_each_member's_sign": {"agree": 4, "disagree": 0, "too_close_to_tell": 1}, "on_each_pair's_order": {"agree": 8, "disagree": 0, "too_close_to_tell": 2}, "mean_difference": -0.182, "mean_absolute_difference_as_percent_of_the_mean_size": 26.6, "mean_absolute_difference_in_changes_between_members_as_percent_of_their_mean_size": 12.6}, "DD-PBE0 against r²SCAN": {"on_each_member's_sign": {"agree": 2, "disagree": 1, "too_close_to_tell": 2}, "on_each_pair's_order": {"agree": 8, "disagree": 0, "too_close_to_tell": 2}, "mean_difference": -0.572, "mean_absolute_difference_as_percent_of_the_mean_size": 83.6, "mean_absolute_difference_in_changes_between_members_as_percent_of_their_mean_size": 42.1}, "HISS against r²SCAN": {"on_each_member's_sign": {"agree": 2, "disagree": 1, "too_close_to_tell": 2}, "on_each_pair's_order": {"agree": 8, "disagree": 0, "too_close_to_tell": 2}, "mean_difference": -0.516, "mean_absolute_difference_as_percent_of_the_mean_size": 75.4, "mean_absolute_difference_in_changes_between_members_as_percent_of_their_mean_size": 23.3}, "HSE06, relaxed against r²SCAN": {"on_each_member's_sign": {"agree": 2, "disagree": 0, "too_close_to_tell": 1}, "on_each_pair's_order": {"agree": 2, "disagree": 0, "too_close_to_tell": 1}, "mean_difference": -0.23, "mean_absolute_difference_as_percent_of_the_mean_size": 43.1, "mean_absolute_difference_in_changes_between_members_as_percent_of_their_mean_size": 14.7}}}, {"quantity": "the mean over sites of the formation energy at charge +2, in eV", "methods_and_checks": ["Plane-wave PAW DFT, in periodic amorphous cells of about 72 metal atoms that a learned potential quenched and r²SCAN relaxed. r²SCAN found the structures, and the hybrids are single points there. DD-PBE0 has 1/ε∞ of exact exchange, and HISS is a double range-separated hybrid. \"HSE06, relaxed\" is no single point, but has each structure converged again in HSE06. At each charge DFT relaxed starting structures about the site, and for a full shell that stayed there a learned potential proposed more. The lowest form at the site was taken, which needn't be the lowest in the cell. Where hops were searched, it then settled, step by step, into any lower minimum that it reaches with its electrons kept, either over less than 0.2 eV or, if that minimum is no hop away, by a way no higher than its lowest hop. Values are for the settled form unless they say otherwise. At charge 0 only forms with both H on metals were searched, and others may lie lower. At +2, which was searched less widely, the pair is H₂, or one H on metal with a hydroxyl near it. A formation energy has the Fermi level at the conduction edge, counts O from ½O₂ and H from ½H₂ at rest, and has Kumagai and Oba's correction for a charge's images. A level (q/q′) is the Fermi level at which those charges tie. Levels are counted from the same method's conduction edge in the perfect cell, with its atoms at rest, so a negative one is in the gap and a positive one in the band. A site that has no such form, as one that traps nothing, has no value. Two sites of a cell that give the same values, as where they lead to one form, count once. The methods share their sites, so they can agree on a difference that is only the sites' scatter, and the margin is only about one standard error of a difference. From each method's conduction edge, 29 levels lay on average 0.57 eV higher in r²SCAN than in the RPA with G₀W₀'s edge, and 0.40 higher in HSE06 (19 and 14% of G₀W₀'s gap). DD-PBE0's and HISS's differed from the RPA's by 2 and 5% of it (root mean squares), though their gaps are 17% wider. In a larger sample r²SCAN's offset from the RPA was about 60% greater in Ga₂O₃ than in In-rich films, and HSE06's 35% (from seven and eight levels), so both probably understate a fall in levels with Ga. Shallow forms may ionise in a larger cell, and are commonest in films with little Ga. We found no measured thermodynamic level or formation energy of this defect in an amorphous film, so those and their trends with composition are unchecked. HSE06's gap of amorphous InGaZnO₄ is 21% under measured ones, and DD-PBE0's and HISS's are 8 to 9% over."], "members": [{"member": "In:Ga:Zn = 1:0:1, cooled at 10 K/ps", "note": "Over 6 of 7 sites, with a standard error of about 0.09.", "r²SCAN": 1.6, "HSE06": 1.74, "DD-PBE0": 2.33, "HISS": 2.7, "HSE06, relaxed": 1.79}, {"member": "In:Ga:Zn = 2:1:2, cooled at 10 K/ps", "note": "Over 7 of 7 sites, with a standard error of about 0.17.", "r²SCAN": 2.19, "HSE06": 2.35, "DD-PBE0": 3.07, "HISS": 3.23}, {"member": "In:Ga:Zn = 1:1:1, cooled at 10 K/ps", "note": "Over 15 of 16 sites, with a standard error of about 0.11.", "r²SCAN": 2.44, "HSE06": 2.67, "DD-PBE0": 3.49, "HISS": 3.61, "HSE06, relaxed": 2.73}, {"member": "In:Ga:Zn = 1:2:1, cooled at 10 K/ps", "note": "Over 8 of 8 sites, with a standard error of about 0.11.", "r²SCAN": 2.45, "HSE06": 2.7, "DD-PBE0": 3.61, "HISS": 3.63, "HSE06, relaxed": 2.76}, {"member": "In:Ga:Zn = 1:4:1, cooled at 10 K/ps", "note": "Over 7 of 8 sites, with a standard error of about 0.19.", "r²SCAN": 3.34, "HSE06": 3.67, "DD-PBE0": 4.67, "HISS": 4.72, "HSE06, relaxed": 3.73}], "agreement": {"margin": 0.27, "all methods": {"on_each_member's_sign": {"agree": 5, "disagree": 0}, "on_each_pair's_order": {"agree": 7, "disagree": 0, "too_close_to_tell": 3}}, "HSE06 against r²SCAN": {"on_each_member's_sign": {"agree": 5, "disagree": 0}, "on_each_pair's_order": {"agree": 7, "disagree": 0, "too_close_to_tell": 3}, "mean_difference": 0.222, "mean_absolute_difference_as_percent_of_the_mean_size": 9.2, "mean_absolute_difference_in_changes_between_members_as_percent_of_their_mean_size": 12.6}, "DD-PBE0 against r²SCAN": {"on_each_member's_sign": {"agree": 5, "disagree": 0}, "on_each_pair's_order": {"agree": 7, "disagree": 0, "too_close_to_tell": 3}, "mean_difference": 1.03, "mean_absolute_difference_as_percent_of_the_mean_size": 42.8, "mean_absolute_difference_in_changes_between_members_as_percent_of_their_mean_size": 39.6}, "HISS against r²SCAN": {"on_each_member's_sign": {"agree": 5, "disagree": 0}, "on_each_pair's_order": {"agree": 7, "disagree": 0, "too_close_to_tell": 3}, "mean_difference": 1.17, "mean_absolute_difference_as_percent_of_the_mean_size": 48.8, "mean_absolute_difference_in_changes_between_members_as_percent_of_their_mean_size": 20.3}, "HSE06, relaxed against r²SCAN": {"on_each_member's_sign": {"agree": 4, "disagree": 0}, "on_each_pair's_order": {"agree": 5, "disagree": 0, "too_close_to_tell": 1}, "mean_difference": 0.295, "mean_absolute_difference_as_percent_of_the_mean_size": 12.0, "mean_absolute_difference_in_changes_between_members_as_percent_of_their_mean_size": 11.9}}}, {"quantity": "the mean over sites of the formation energy at charge 0, in eV", "methods_and_checks": ["Plane-wave PAW DFT, in periodic amorphous cells of about 72 metal atoms that a learned potential quenched and r²SCAN relaxed. r²SCAN found the structures, and the hybrids are single points there. DD-PBE0 has 1/ε∞ of exact exchange, and HISS is a double range-separated hybrid. \"HSE06, relaxed\" is no single point, but has each structure converged again in HSE06. At each charge DFT relaxed starting structures about the site, and for a full shell that stayed there a learned potential proposed more. The lowest form at the site was taken, which needn't be the lowest in the cell. Where hops were searched, it then settled, step by step, into any lower minimum that it reaches with its electrons kept, either over less than 0.2 eV or, if that minimum is no hop away, by a way no higher than its lowest hop. Values are for the settled form unless they say otherwise. At charge 0 only forms with both H on metals were searched, and others may lie lower. At +2, which was searched less widely, the pair is H₂, or one H on metal with a hydroxyl near it. A formation energy has the Fermi level at the conduction edge, counts O from ½O₂ and H from ½H₂ at rest, and has Kumagai and Oba's correction for a charge's images. A level (q/q′) is the Fermi level at which those charges tie. Levels are counted from the same method's conduction edge in the perfect cell, with its atoms at rest, so a negative one is in the gap and a positive one in the band. A site that has no such form, as one that traps nothing, has no value. Two sites of a cell that give the same values, as where they lead to one form, count once. The methods share their sites, so they can agree on a difference that is only the sites' scatter, and the margin is only about one standard error of a difference. From each method's conduction edge, 29 levels lay on average 0.57 eV higher in r²SCAN than in the RPA with G₀W₀'s edge, and 0.40 higher in HSE06 (19 and 14% of G₀W₀'s gap). DD-PBE0's and HISS's differed from the RPA's by 2 and 5% of it (root mean squares), though their gaps are 17% wider. In a larger sample r²SCAN's offset from the RPA was about 60% greater in Ga₂O₃ than in In-rich films, and HSE06's 35% (from seven and eight levels), so both probably understate a fall in levels with Ga. Shallow forms may ionise in a larger cell, and are commonest in films with little Ga. We found no measured thermodynamic level or formation energy of this defect in an amorphous film, so those and their trends with composition are unchecked. HSE06's gap of amorphous InGaZnO₄ is 21% under measured ones, and DD-PBE0's and HISS's are 8 to 9% over."], "members": [{"member": "In:Ga:Zn = 1:0:1, cooled at 10 K/ps", "note": "Over 6 of 7 sites, with a standard error of about 0.20.", "r²SCAN": 4.07, "HSE06": 3.91, "DD-PBE0": 3.91, "HISS": 4.17, "HSE06, relaxed": 3.91}, {"member": "In:Ga:Zn = 2:1:2, cooled at 10 K/ps", "note": "Over 7 of 7 sites, with a standard error of about 0.13.", "r²SCAN": 4.0, "HSE06": 3.87, "DD-PBE0": 3.87, "HISS": 4.08, "HSE06, relaxed": 3.86}, {"member": "In:Ga:Zn = 1:1:1, cooled at 10 K/ps", "note": "Over 15 of 16 sites, with a standard error of about 0.12.", "r²SCAN": 3.93, "HSE06": 3.81, "DD-PBE0": 3.82, "HISS": 4.03, "HSE06, relaxed": 3.81}, {"member": "In:Ga:Zn = 1:2:1, cooled at 10 K/ps", "note": "Over 8 of 8 sites, with a standard error of about 0.11.", "r²SCAN": 3.85, "HSE06": 3.75, "DD-PBE0": 3.77, "HISS": 3.97, "HSE06, relaxed": 3.74}, {"member": "In:Ga:Zn = 1:4:1, cooled at 10 K/ps", "note": "Over 8 of 8 sites, with a standard error of about 0.12.", "r²SCAN": 4.12, "HSE06": 4.02, "DD-PBE0": 4.05, "HISS": 4.26, "HSE06, relaxed": 4.01}], "agreement": {"margin": 0.28, "all methods": {"on_each_member's_sign": {"agree": 5, "disagree": 0}, "on_each_pair's_order": {"agree": 0, "disagree": 0, "too_close_to_tell": 10}}, "HSE06 against r²SCAN": {"on_each_member's_sign": {"agree": 5, "disagree": 0}, "on_each_pair's_order": {"agree": 0, "disagree": 0, "too_close_to_tell": 10}, "mean_difference": -0.122, "mean_absolute_difference_as_percent_of_the_mean_size": 3.1, "mean_absolute_difference_in_changes_between_members_as_percent_of_their_mean_size": null}, "DD-PBE0 against r²SCAN": {"on_each_member's_sign": {"agree": 5, "disagree": 0}, "on_each_pair's_order": {"agree": 0, "disagree": 0, "too_close_to_tell": 10}, "mean_difference": -0.11, "mean_absolute_difference_as_percent_of_the_mean_size": 2.8, "mean_absolute_difference_in_changes_between_members_as_percent_of_their_mean_size": null}, "HISS against r²SCAN": {"on_each_member's_sign": {"agree": 5, "disagree": 0}, "on_each_pair's_order": {"agree": 0, "disagree": 0, "too_close_to_tell": 10}, "mean_difference": 0.108, "mean_absolute_difference_as_percent_of_the_mean_size": 2.7, "mean_absolute_difference_in_changes_between_members_as_percent_of_their_mean_size": null}, "HSE06, relaxed against r²SCAN": {"on_each_member's_sign": {"agree": 5, "disagree": 0}, "on_each_pair's_order": {"agree": 0, "disagree": 0, "too_close_to_tell": 10}, "mean_difference": -0.128, "mean_absolute_difference_as_percent_of_the_mean_size": 3.2, "mean_absolute_difference_in_changes_between_members_as_percent_of_their_mean_size": null}}}, {"quantity": "the mean over sites of the energy of filling the same site's vacancy from H₂, from charge 0 to 0, for each H and with electrons at the conduction edge, in eV", "methods_and_checks": ["Plane-wave PAW DFT, in periodic amorphous cells of about 72 metal atoms that a learned potential quenched and r²SCAN relaxed. r²SCAN found the structures, and the hybrids are single points there. DD-PBE0 has 1/ε∞ of exact exchange, and HISS is a double range-separated hybrid. \"HSE06, relaxed\" is no single point, but has each structure converged again in HSE06. At each charge DFT relaxed starting structures about the site, and for a full shell that stayed there a learned potential proposed more. The lowest form at the site was taken, which needn't be the lowest in the cell. Where hops were searched, it then settled, step by step, into any lower minimum that it reaches with its electrons kept, either over less than 0.2 eV or, if that minimum is no hop away, by a way no higher than its lowest hop. Values are for the settled form unless they say otherwise. At charge 0 only forms with both H on metals were searched, and others may lie lower. At +2, which was searched less widely, the pair is H₂, or one H on metal with a hydroxyl near it. A formation energy has the Fermi level at the conduction edge, counts O from ½O₂ and H from ½H₂ at rest, and has Kumagai and Oba's correction for a charge's images. A level (q/q′) is the Fermi level at which those charges tie. Levels are counted from the same method's conduction edge in the perfect cell, with its atoms at rest, so a negative one is in the gap and a positive one in the band. A site that has no such form, as one that traps nothing, has no value. Two sites of a cell that give the same values, as where they lead to one form, count once. The methods share their sites, so they can agree on a difference that is only the sites' scatter, and the margin is only about one standard error of a difference. From each method's conduction edge, 29 levels lay on average 0.57 eV higher in r²SCAN than in the RPA with G₀W₀'s edge, and 0.40 higher in HSE06 (19 and 14% of G₀W₀'s gap). DD-PBE0's and HISS's differed from the RPA's by 2 and 5% of it (root mean squares), though their gaps are 17% wider. In a larger sample r²SCAN's offset from the RPA was about 60% greater in Ga₂O₃ than in In-rich films, and HSE06's 35% (from seven and eight levels), so both probably understate a fall in levels with Ga. Shallow forms may ionise in a larger cell, and are commonest in films with little Ga. We found no measured thermodynamic level or formation energy of this defect in an amorphous film, so those and their trends with composition are unchecked. HSE06's gap of amorphous InGaZnO₄ is 21% under measured ones, and DD-PBE0's and HISS's are 8 to 9% over."], "members": [{"member": "In:Ga:Zn = 1:0:1, cooled at 10 K/ps", "note": "Over 4 of 7 sites, with a standard error of about 0.09.", "r²SCAN": 0.29, "HSE06": 0.32, "DD-PBE0": 0.31, "HISS": 0.17}, {"member": "In:Ga:Zn = 2:1:2, cooled at 10 K/ps", "note": "Over 7 of 7 sites, with a standard error of about 0.08.", "r²SCAN": 0.12, "HSE06": 0.17, "DD-PBE0": 0.15, "HISS": 0.07, "HSE06, relaxed": 0.17}, {"member": "In:Ga:Zn = 1:1:1, cooled at 10 K/ps", "note": "Over 14 of 16 sites, with a standard error of about 0.05.", "r²SCAN": 0.14, "HSE06": 0.18, "DD-PBE0": 0.16, "HISS": 0.07, "HSE06, relaxed": 0.18}, {"member": "In:Ga:Zn = 1:2:1, cooled at 10 K/ps", "note": "Over 6 of 8 sites, with a standard error of about 0.05.", "r²SCAN": 0.1, "HSE06": 0.14, "DD-PBE0": 0.11, "HISS": 0.04, "HSE06, relaxed": 0.14}, {"member": "In:Ga:Zn = 1:4:1, cooled at 10 K/ps", "note": "Over 6 of 8 sites, with a standard error of about 0.10.", "r²SCAN": 0.13, "HSE06": 0.15, "DD-PBE0": 0.12, "HISS": 0.04, "HSE06, relaxed": 0.16}], "agreement": {"margin": 0.14, "all methods": {"on_each_member's_sign": {"agree": 1, "disagree": 0, "too_close_to_tell": 4}, "on_each_pair's_order": {"agree": 0, "disagree": 0, "too_close_to_tell": 10}}, "HSE06 against r²SCAN": {"on_each_member's_sign": {"agree": 1, "disagree": 0, "too_close_to_tell": 4}, "on_each_pair's_order": {"agree": 3, "disagree": 0, "too_close_to_tell": 7}, "mean_difference": 0.036, "mean_absolute_difference_as_percent_of_the_mean_size": 23.1, "mean_absolute_difference_in_changes_between_members_as_percent_of_their_mean_size": null}, "DD-PBE0 against r²SCAN": {"on_each_member's_sign": {"agree": 1, "disagree": 0, "too_close_to_tell": 4}, "on_each_pair's_order": {"agree": 4, "disagree": 0, "too_close_to_tell": 6}, "mean_difference": 0.014, "mean_absolute_difference_as_percent_of_the_mean_size": 11.5, "mean_absolute_difference_in_changes_between_members_as_percent_of_their_mean_size": null}, "HISS against r²SCAN": {"on_each_member's_sign": {"agree": 1, "disagree": 0, "too_close_to_tell": 4}, "on_each_pair's_order": {"agree": 0, "disagree": 0, "too_close_to_tell": 10}, "mean_difference": -0.078, "mean_absolute_difference_as_percent_of_the_mean_size": 50.0, "mean_absolute_difference_in_changes_between_members_as_percent_of_their_mean_size": null}, "HSE06, relaxed against r²SCAN": {"on_each_member's_sign": {"agree": 0, "disagree": 0, "too_close_to_tell": 4}, "on_each_pair's_order": {"agree": 0, "disagree": 0, "too_close_to_tell": 6}, "mean_difference": 0.04, "mean_absolute_difference_as_percent_of_the_mean_size": null, "mean_absolute_difference_in_changes_between_members_as_percent_of_their_mean_size": null}}}, {"quantity": "the mean over sites of the energy of filling the same site's vacancy from H₂, from charge +2 to 0, for each H and with electrons at the conduction edge, in eV", "methods_and_checks": ["Plane-wave PAW DFT, in periodic amorphous cells of about 72 metal atoms that a learned potential quenched and r²SCAN relaxed. r²SCAN found the structures, and the hybrids are single points there. DD-PBE0 has 1/ε∞ of exact exchange, and HISS is a double range-separated hybrid. \"HSE06, relaxed\" is no single point, but has each structure converged again in HSE06. At each charge DFT relaxed starting structures about the site, and for a full shell that stayed there a learned potential proposed more. The lowest form at the site was taken, which needn't be the lowest in the cell. Where hops were searched, it then settled, step by step, into any lower minimum that it reaches with its electrons kept, either over less than 0.2 eV or, if that minimum is no hop away, by a way no higher than its lowest hop. Values are for the settled form unless they say otherwise. At charge 0 only forms with both H on metals were searched, and others may lie lower. At +2, which was searched less widely, the pair is H₂, or one H on metal with a hydroxyl near it. A formation energy has the Fermi level at the conduction edge, counts O from ½O₂ and H from ½H₂ at rest, and has Kumagai and Oba's correction for a charge's images. A level (q/q′) is the Fermi level at which those charges tie. Levels are counted from the same method's conduction edge in the perfect cell, with its atoms at rest, so a negative one is in the gap and a positive one in the band. A site that has no such form, as one that traps nothing, has no value. Two sites of a cell that give the same values, as where they lead to one form, count once. The methods share their sites, so they can agree on a difference that is only the sites' scatter, and the margin is only about one standard error of a difference. From each method's conduction edge, 29 levels lay on average 0.57 eV higher in r²SCAN than in the RPA with G₀W₀'s edge, and 0.40 higher in HSE06 (19 and 14% of G₀W₀'s gap). DD-PBE0's and HISS's differed from the RPA's by 2 and 5% of it (root mean squares), though their gaps are 17% wider. In a larger sample r²SCAN's offset from the RPA was about 60% greater in Ga₂O₃ than in In-rich films, and HSE06's 35% (from seven and eight levels), so both probably understate a fall in levels with Ga. Shallow forms may ionise in a larger cell, and are commonest in films with little Ga. We found no measured thermodynamic level or formation energy of this defect in an amorphous film, so those and their trends with composition are unchecked. HSE06's gap of amorphous InGaZnO₄ is 21% under measured ones, and DD-PBE0's and HISS's are 8 to 9% over."], "members": [{"member": "In:Ga:Zn = 1:0:1, cooled at 10 K/ps", "note": "Over 6 of 7 sites, with a standard error of about 0.11.", "r²SCAN": 0.76, "HSE06": 0.61, "DD-PBE0": 0.31, "HISS": 0.17}, {"member": "In:Ga:Zn = 2:1:2, cooled at 10 K/ps", "note": "Over 6 of 7 sites, with a standard error of about 0.12.", "r²SCAN": 0.34, "HSE06": 0.21, "DD-PBE0": -0.16, "HISS": -0.19, "HSE06, relaxed": 0.17}, {"member": "In:Ga:Zn = 1:1:1, cooled at 10 K/ps", "note": "Over 14 of 16 sites, with a standard error of about 0.06.", "r²SCAN": 0.24, "HSE06": 0.07, "DD-PBE0": -0.35, "HISS": -0.36, "HSE06, relaxed": 0.04}, {"member": "In:Ga:Zn = 1:2:1, cooled at 10 K/ps", "note": "Over 6 of 8 sites, with a standard error of about 0.11.", "r²SCAN": 0.07, "HSE06": -0.1, "DD-PBE0": -0.57, "HISS": -0.53, "HSE06, relaxed": -0.14}, {"member": "In:Ga:Zn = 1:4:1, cooled at 10 K/ps", "note": "Over 6 of 8 sites, with a standard error of about 0.10.", "r²SCAN": 0.09, "HSE06": -0.11, "DD-PBE0": -0.61, "HISS": -0.57, "HSE06, relaxed": -0.14}], "agreement": {"margin": 0.17, "all methods": {"on_each_member's_sign": {"agree": 0, "disagree": 2, "too_close_to_tell": 3}, "on_each_pair's_order": {"agree": 6, "disagree": 0, "too_close_to_tell": 4}}, "HSE06 against r²SCAN": {"on_each_member's_sign": {"agree": 2, "disagree": 0, "too_close_to_tell": 3}, "on_each_pair's_order": {"agree": 6, "disagree": 0, "too_close_to_tell": 4}, "mean_difference": -0.164, "mean_absolute_difference_as_percent_of_the_mean_size": 54.7, "mean_absolute_difference_in_changes_between_members_as_percent_of_their_mean_size": 9.8}, "DD-PBE0 against r²SCAN": {"on_each_member's_sign": {"agree": 1, "disagree": 1, "too_close_to_tell": 3}, "on_each_pair's_order": {"agree": 6, "disagree": 0, "too_close_to_tell": 4}, "mean_difference": -0.576, "mean_absolute_difference_as_percent_of_the_mean_size": 192.0, "mean_absolute_difference_in_changes_between_members_as_percent_of_their_mean_size": 39.3}, "HISS against r²SCAN": {"on_each_member's_sign": {"agree": 0, "disagree": 2, "too_close_to_tell": 3}, "on_each_pair's_order": {"agree": 6, "disagree": 0, "too_close_to_tell": 4}, "mean_difference": -0.596, "mean_absolute_difference_as_percent_of_the_mean_size": 198.7, "mean_absolute_difference_in_changes_between_members_as_percent_of_their_mean_size": 16.6}, "HSE06, relaxed against r²SCAN": {"on_each_member's_sign": {"agree": 0, "disagree": 0, "too_close_to_tell": 4}, "on_each_pair's_order": {"agree": 2, "disagree": 0, "too_close_to_tell": 4}, "mean_difference": -0.203, "mean_absolute_difference_as_percent_of_the_mean_size": 109.5, "mean_absolute_difference_in_changes_between_members_as_percent_of_their_mean_size": null}}}, {"quantity": "the mean over sites of the barrier of the lowest hop found at charge 0 (H moves among the metals), in eV", "methods_and_checks": ["Plane-wave PAW DFT, in periodic amorphous cells of about 72 metal atoms that a learned potential quenched and r²SCAN relaxed. r²SCAN found the structures, and the hybrids are single points there. DD-PBE0 has 1/ε∞ of exact exchange, and HISS is a double range-separated hybrid. \"HSE06, relaxed\" is no single point, but has each structure converged again in HSE06. At each charge DFT relaxed starting structures about the site, and for a full shell that stayed there a learned potential proposed more. The lowest form at the site was taken, which needn't be the lowest in the cell. Where hops were searched, it then settled, step by step, into any lower minimum that it reaches with its electrons kept, either over less than 0.2 eV or, if that minimum is no hop away, by a way no higher than its lowest hop. Values are for the settled form unless they say otherwise. At charge 0 only forms with both H on metals were searched, and others may lie lower. At +2, which was searched less widely, the pair is H₂, or one H on metal with a hydroxyl near it. A hop moves an O or H by over 1.5 Å to another site, or changes what an H is bonded to. It keeps any trapped electrons at every minimum and saddle on its way, and in r²SCAN has a barrier back of at least 0.15 eV. Its barrier is r²SCAN's highest saddle over the start, with no zero-point energy or correction for images. Where it has several, those within 0.1 eV of that one were tested too, and some lower ones, as where its prefactor is large. Its rate adds the waiting time over any of them that lengthens the wait by a quarter or more in some method. An untested one may still be the slowest. A rate is along that one way, and counts no time in any minimum but the start. A hop's end may fall further. A single hop may be undone, so these aren't the activation energies of diffusion. A hop is a site's lowest of its sort in r²SCAN, even where the defect would sooner ionise. A site has no value where none of that sort was converged, and may have none where its search suggests a lower one, so those that have one needn't be typical. Nor has it one in a method in which the hop is shallow, with a filled level at its start or a counted saddle over the conduction edge or within 0.3 eV of it. Two sites of a cell that give the same values, as where they lead to one form, count once. The methods share their sites, so they can agree on a difference that is only the sites' scatter, and the margin is only about one standard error of a difference. Against the RPA at the same structures, 36 barriers of defects with H were on average 12% lower in r²SCAN, and 7 to 8% in HSE06 and DD-PBE0, while HISS's scattered by 12%. For 24 of bare vacancies, the root mean square difference was 5% in HSE06 and DD-PBE0, 10% in r²SCAN and 14% in HISS. Converged again in cells eight times as large, in r²SCAN at the lower cutoff, 61 barriers moved by 0.10 eV (root mean square; 12% of their mean), and most where the defect rearranges the film widely. Nine more had saddles whose filled level lay over r²SCAN's conduction edge or within 0.3 eV of it, and at least four of those ionised. Even with their electrons kept at the defect, the nine fell by 25% on average (17% in HSE06 at those structures), and two by over 75%. We found no measured barrier or rate that is known to be this defect's, so these values are unchecked. Models of films' anneals and transistors' drift that were built on like calculations have missed their tests against measurements."], "members": [{"member": "In:Ga:Zn = 1:0:1, cooled at 10 K/ps", "note": "Over 6 of 7 sites, with a standard error of about 0.08.", "r²SCAN": 0.65, "HSE06": 0.66, "DD-PBE0": 0.66, "HISS": 0.72}, {"member": "In:Ga:Zn = 2:1:2, cooled at 10 K/ps", "note": "Over 6 of 7 sites, with a standard error of about 0.07.", "r²SCAN": 0.54, "HSE06": 0.55, "DD-PBE0": 0.56, "HISS": 0.61, "HSE06, relaxed": 0.55}, {"member": "In:Ga:Zn = 1:1:1, cooled at 10 K/ps", "note": "Over 13 of 16 sites, with a standard error of about 0.13.", "r²SCAN": 0.76, "HSE06": 0.77, "DD-PBE0": 0.78, "HISS": 0.83, "HSE06, relaxed": 0.77}, {"member": "In:Ga:Zn = 1:2:1, cooled at 10 K/ps", "note": "Over 7 of 8 sites, with a standard error of about 0.16.", "r²SCAN": 0.63, "HSE06": 0.66, "DD-PBE0": 0.68, "HISS": 0.73, "HSE06, relaxed": 0.67}, {"member": "In:Ga:Zn = 1:4:1, cooled at 10 K/ps", "note": "Over 8 of 8 sites, with a standard error of about 0.11.", "r²SCAN": 0.84, "HSE06": 0.88, "DD-PBE0": 0.9, "HISS": 0.99, "HSE06, relaxed": 0.88}], "agreement": {"margin": 0.23, "all methods": {"on_each_member's_sign": {"agree": 5, "disagree": 0}, "on_each_pair's_order": {"agree": 1, "disagree": 0, "too_close_to_tell": 9}}, "HSE06 against r²SCAN": {"on_each_member's_sign": {"agree": 5, "disagree": 0}, "on_each_pair's_order": {"agree": 1, "disagree": 0, "too_close_to_tell": 9}, "mean_difference": 0.02, "mean_absolute_difference_as_percent_of_the_mean_size": 2.9, "mean_absolute_difference_in_changes_between_members_as_percent_of_their_mean_size": null}, "DD-PBE0 against r²SCAN": {"on_each_member's_sign": {"agree": 5, "disagree": 0}, "on_each_pair's_order": {"agree": 1, "disagree": 0, "too_close_to_tell": 9}, "mean_difference": 0.032, "mean_absolute_difference_as_percent_of_the_mean_size": 4.7, "mean_absolute_difference_in_changes_between_members_as_percent_of_their_mean_size": null}, "HISS against r²SCAN": {"on_each_member's_sign": {"agree": 5, "disagree": 0}, "on_each_pair's_order": {"agree": 1, "disagree": 0, "too_close_to_tell": 9}, "mean_difference": 0.092, "mean_absolute_difference_as_percent_of_the_mean_size": 13.5, "mean_absolute_difference_in_changes_between_members_as_percent_of_their_mean_size": null}, "HSE06, relaxed against r²SCAN": {"on_each_member's_sign": {"agree": 4, "disagree": 0}, "on_each_pair's_order": {"agree": 1, "disagree": 0, "too_close_to_tell": 5}, "mean_difference": 0.025, "mean_absolute_difference_as_percent_of_the_mean_size": 3.6, "mean_absolute_difference_in_changes_between_members_as_percent_of_their_mean_size": null}}}, {"quantity": "the mean over sites of log10 of the rate per second of the lowest hop found at charge 0 (H moves among the metals), at 400 °C", "methods_and_checks": ["Plane-wave PAW DFT, in periodic amorphous cells of about 72 metal atoms that a learned potential quenched and r²SCAN relaxed. r²SCAN found the structures, and the hybrids are single points there. DD-PBE0 has 1/ε∞ of exact exchange, and HISS is a double range-separated hybrid. \"HSE06, relaxed\" is no single point, but has each structure converged again in HSE06. At each charge DFT relaxed starting structures about the site, and for a full shell that stayed there a learned potential proposed more. The lowest form at the site was taken, which needn't be the lowest in the cell. Where hops were searched, it then settled, step by step, into any lower minimum that it reaches with its electrons kept, either over less than 0.2 eV or, if that minimum is no hop away, by a way no higher than its lowest hop. Values are for the settled form unless they say otherwise. At charge 0 only forms with both H on metals were searched, and others may lie lower. At +2, which was searched less widely, the pair is H₂, or one H on metal with a hydroxyl near it. A hop moves an O or H by over 1.5 Å to another site, or changes what an H is bonded to. It keeps any trapped electrons at every minimum and saddle on its way, and in r²SCAN has a barrier back of at least 0.15 eV. Its barrier is r²SCAN's highest saddle over the start, with no zero-point energy or correction for images. Where it has several, those within 0.1 eV of that one were tested too, and some lower ones, as where its prefactor is large. Its rate adds the waiting time over any of them that lengthens the wait by a quarter or more in some method. An untested one may still be the slowest. A rate is along that one way, and counts no time in any minimum but the start. A hop's end may fall further. A single hop may be undone, so these aren't the activation energies of diffusion. A hop is a site's lowest of its sort in r²SCAN, even where the defect would sooner ionise. A site has no value where none of that sort was converged, and may have none where its search suggests a lower one, so those that have one needn't be typical. Nor has it one in a method in which the hop is shallow, with a filled level at its start or a counted saddle over the conduction edge or within 0.3 eV of it. Rates are from harmonic transition-state theory with quantum modes and no thermal expansion, times Skodje and Truhlar's tunnelling factor for a parabolic barrier. A prefactor is one saddle's rate divided by exp(−barrier/kT), so it includes the zero-point energy, which the barrier leaves out. Every method's rate has r²SCAN's prefactor, in which any other mode within 15 cm⁻¹ of zero counts as 15. Two sites of a cell that give the same values, as where they lead to one form, count once. The methods share their sites, so they can agree on a difference that is only the sites' scatter, and the margin is only about one standard error of a difference. Against the RPA at the same structures, 36 barriers of defects with H were on average 12% lower in r²SCAN, and 7 to 8% in HSE06 and DD-PBE0, while HISS's scattered by 12%. For 24 of bare vacancies, the root mean square difference was 5% in HSE06 and DD-PBE0, 10% in r²SCAN and 14% in HISS. Converged again in cells eight times as large, in r²SCAN at the lower cutoff, 61 barriers moved by 0.10 eV (root mean square; 12% of their mean), and most where the defect rearranges the film widely. Nine more had saddles whose filled level lay over r²SCAN's conduction edge or within 0.3 eV of it, and at least four of those ionised. Even with their electrons kept at the defect, the nine fell by 25% on average (17% in HSE06 at those structures), and two by over 75%. We found no measured barrier or rate that is known to be this defect's, so these values are unchecked. Models of films' anneals and transistors' drift that were built on like calculations have missed their tests against measurements."], "members": [{"member": "In:Ga:Zn = 1:0:1, cooled at 10 K/ps", "note": "Over 6 of 7 sites, with a standard error of about 0.53.", "r²SCAN": 8.4, "HSE06": 8.4, "DD-PBE0": 8.4, "HISS": 8.1}, {"member": "In:Ga:Zn = 2:1:2, cooled at 10 K/ps", "note": "Over 5 of 7 sites, with a standard error of about 0.66.", "r²SCAN": 8.9, "HSE06": 8.8, "DD-PBE0": 8.8, "HISS": 8.3, "HSE06, relaxed": 8.8}, {"member": "In:Ga:Zn = 1:1:1, cooled at 10 K/ps", "note": "Over 13 of 16 sites, with a standard error of about 0.91.", "r²SCAN": 7.6, "HSE06": 7.5, "DD-PBE0": 7.4, "HISS": 7.0, "HSE06, relaxed": 7.5}, {"member": "In:Ga:Zn = 1:2:1, cooled at 10 K/ps", "note": "Over 7 of 8 sites, with a standard error of about 1.38.", "r²SCAN": 8.1, "HSE06": 7.9, "DD-PBE0": 7.8, "HISS": 7.4, "HSE06, relaxed": 7.8}, {"member": "In:Ga:Zn = 1:4:1, cooled at 10 K/ps", "note": "Over 8 of 8 sites, with a standard error of about 0.79.", "r²SCAN": 6.7, "HSE06": 6.5, "DD-PBE0": 6.3, "HISS": 5.6, "HSE06, relaxed": 6.4}], "agreement": {"margin": 1.95, "all methods": {"on_each_member's_sign": {"agree": 5, "disagree": 0}, "on_each_pair's_order": {"agree": 1, "disagree": 0, "too_close_to_tell": 9}}, "HSE06 against r²SCAN": {"on_each_member's_sign": {"agree": 5, "disagree": 0}, "on_each_pair's_order": {"agree": 1, "disagree": 0, "too_close_to_tell": 9}, "mean_difference": -0.12, "mean_absolute_difference_as_percent_of_the_mean_size": 1.5, "mean_absolute_difference_in_changes_between_members_as_percent_of_their_mean_size": null}, "DD-PBE0 against r²SCAN": {"on_each_member's_sign": {"agree": 5, "disagree": 0}, "on_each_pair's_order": {"agree": 1, "disagree": 0, "too_close_to_tell": 9}, "mean_difference": -0.2, "mean_absolute_difference_as_percent_of_the_mean_size": 2.5, "mean_absolute_difference_in_changes_between_members_as_percent_of_their_mean_size": null}, "HISS against r²SCAN": {"on_each_member's_sign": {"agree": 5, "disagree": 0}, "on_each_pair's_order": {"agree": 1, "disagree": 0, "too_close_to_tell": 9}, "mean_difference": -0.66, "mean_absolute_difference_as_percent_of_the_mean_size": 8.3, "mean_absolute_difference_in_changes_between_members_as_percent_of_their_mean_size": null}, "HSE06, relaxed against r²SCAN": {"on_each_member's_sign": {"agree": 4, "disagree": 0}, "on_each_pair's_order": {"agree": 1, "disagree": 0, "too_close_to_tell": 5}, "mean_difference": -0.2, "mean_absolute_difference_as_percent_of_the_mean_size": 2.6, "mean_absolute_difference_in_changes_between_members_as_percent_of_their_mean_size": null}}}, {"quantity": "the mean over sites of the barrier of the lowest hop found at charge 0 (from two H on metals to H₂), in eV", "methods_and_checks": ["Plane-wave PAW DFT, in periodic amorphous cells of about 72 metal atoms that a learned potential quenched and r²SCAN relaxed. r²SCAN found the structures, and the hybrids are single points there. DD-PBE0 has 1/ε∞ of exact exchange, and HISS is a double range-separated hybrid. \"HSE06, relaxed\" is no single point, but has each structure converged again in HSE06. At each charge DFT relaxed starting structures about the site, and for a full shell that stayed there a learned potential proposed more. The lowest form at the site was taken, which needn't be the lowest in the cell. Where hops were searched, it then settled, step by step, into any lower minimum that it reaches with its electrons kept, either over less than 0.2 eV or, if that minimum is no hop away, by a way no higher than its lowest hop. Values are for the settled form unless they say otherwise. At charge 0 only forms with both H on metals were searched, and others may lie lower. At +2, which was searched less widely, the pair is H₂, or one H on metal with a hydroxyl near it. A hop moves an O or H by over 1.5 Å to another site, or changes what an H is bonded to. It keeps any trapped electrons at every minimum and saddle on its way, and in r²SCAN has a barrier back of at least 0.15 eV. Its barrier is r²SCAN's highest saddle over the start, with no zero-point energy or correction for images. Where it has several, those within 0.1 eV of that one were tested too, and some lower ones, as where its prefactor is large. Its rate adds the waiting time over any of them that lengthens the wait by a quarter or more in some method. An untested one may still be the slowest. A rate is along that one way, and counts no time in any minimum but the start. A hop's end may fall further. A single hop may be undone, so these aren't the activation energies of diffusion. A hop is a site's lowest of its sort in r²SCAN, even where the defect would sooner ionise. A site has no value where none of that sort was converged, and may have none where its search suggests a lower one, so those that have one needn't be typical. Nor has it one in a method in which the hop is shallow, with a filled level at its start or a counted saddle over the conduction edge or within 0.3 eV of it. Two sites of a cell that give the same values, as where they lead to one form, count once. The methods share their sites, so they can agree on a difference that is only the sites' scatter, and the margin is only about one standard error of a difference. Against the RPA at the same structures, 36 barriers of defects with H were on average 12% lower in r²SCAN, and 7 to 8% in HSE06 and DD-PBE0, while HISS's scattered by 12%. For 24 of bare vacancies, the root mean square difference was 5% in HSE06 and DD-PBE0, 10% in r²SCAN and 14% in HISS. Converged again in cells eight times as large, in r²SCAN at the lower cutoff, 61 barriers moved by 0.10 eV (root mean square; 12% of their mean), and most where the defect rearranges the film widely. Nine more had saddles whose filled level lay over r²SCAN's conduction edge or within 0.3 eV of it, and at least four of those ionised. Even with their electrons kept at the defect, the nine fell by 25% on average (17% in HSE06 at those structures), and two by over 75%. We found no measured barrier or rate that is known to be this defect's, so these values are unchecked. Models of films' anneals and transistors' drift that were built on like calculations have missed their tests against measurements."], "members": [{"member": "In:Ga:Zn = 1:0:1, cooled at 10 K/ps", "note": "Over 4 of 7 sites, with a standard error of about 0.06. In r²SCAN the hop is shallow at 4 of them, where a larger cell would probably lower its barrier.", "HSE06": 1.24, "DD-PBE0": 1.26, "HISS": 1.37, "HSE06, relaxed": 1.24}, {"member": "In:Ga:Zn = 2:1:2, cooled at 10 K/ps", "note": "Over 6 of 7 sites, with a standard error of about 0.17. In r²SCAN the hop is shallow at 3 of them, where a larger cell would probably lower its barrier.", "HSE06": 1.59, "DD-PBE0": 1.63, "HISS": 1.82, "HSE06, relaxed": 1.6}, {"member": "In:Ga:Zn = 1:1:1, cooled at 10 K/ps", "note": "Over 13 of 16 sites, with a standard error of about 0.05. In r²SCAN the hop is shallow at 3 of them, where a larger cell would probably lower its barrier.", "HSE06": 1.31, "DD-PBE0": 1.36, "HISS": 1.49, "HSE06, relaxed": 1.31}, {"member": "In:Ga:Zn = 1:2:1, cooled at 10 K/ps", "note": "Over 8 of 8 sites, with a standard error of about 0.09. In r²SCAN the hop is shallow at 2 of them, where a larger cell would probably lower its barrier.", "HSE06": 1.26, "DD-PBE0": 1.32, "HISS": 1.47, "HSE06, relaxed": 1.26}, {"member": "In:Ga:Zn = 1:4:1, cooled at 10 K/ps", "note": "Over 5 of 8 sites, with a standard error of about 0.07.", "r²SCAN": 1.36, "HSE06": 1.46, "DD-PBE0": 1.54, "HISS": 1.71, "HSE06, relaxed": 1.46}], "agreement": {"margin": 0.25, "all methods": {"on_each_member's_sign": {"agree": 5, "disagree": 0}, "on_each_pair's_order": {"agree": 3, "disagree": 0, "too_close_to_tell": 7}}, "DD-PBE0 against HSE06": {"on_each_member's_sign": {"agree": 5, "disagree": 0}, "on_each_pair's_order": {"agree": 3, "disagree": 0, "too_close_to_tell": 7}, "mean_difference": 0.05, "mean_absolute_difference_as_percent_of_the_mean_size": 3.6, "mean_absolute_difference_in_changes_between_members_as_percent_of_their_mean_size": null}, "HISS against HSE06": {"on_each_member's_sign": {"agree": 5, "disagree": 0}, "on_each_pair's_order": {"agree": 3, "disagree": 0, "too_close_to_tell": 7}, "mean_difference": 0.2, "mean_absolute_difference_as_percent_of_the_mean_size": 14.6, "mean_absolute_difference_in_changes_between_members_as_percent_of_their_mean_size": null}, "HSE06, relaxed against HSE06": {"on_each_member's_sign": {"agree": 5, "disagree": 0}, "on_each_pair's_order": {"agree": 3, "disagree": 0, "too_close_to_tell": 7}, "mean_difference": 0.002, "mean_absolute_difference_as_percent_of_the_mean_size": 0.1, "mean_absolute_difference_in_changes_between_members_as_percent_of_their_mean_size": null}}}, {"quantity": "the mean over sites of log10 of the rate per second of the lowest hop found at charge 0 (from two H on metals to H₂), at 400 °C", "methods_and_checks": ["Plane-wave PAW DFT, in periodic amorphous cells of about 72 metal atoms that a learned potential quenched and r²SCAN relaxed. r²SCAN found the structures, and the hybrids are single points there. DD-PBE0 has 1/ε∞ of exact exchange, and HISS is a double range-separated hybrid. \"HSE06, relaxed\" is no single point, but has each structure converged again in HSE06. At each charge DFT relaxed starting structures about the site, and for a full shell that stayed there a learned potential proposed more. The lowest form at the site was taken, which needn't be the lowest in the cell. Where hops were searched, it then settled, step by step, into any lower minimum that it reaches with its electrons kept, either over less than 0.2 eV or, if that minimum is no hop away, by a way no higher than its lowest hop. Values are for the settled form unless they say otherwise. At charge 0 only forms with both H on metals were searched, and others may lie lower. At +2, which was searched less widely, the pair is H₂, or one H on metal with a hydroxyl near it. A hop moves an O or H by over 1.5 Å to another site, or changes what an H is bonded to. It keeps any trapped electrons at every minimum and saddle on its way, and in r²SCAN has a barrier back of at least 0.15 eV. Its barrier is r²SCAN's highest saddle over the start, with no zero-point energy or correction for images. Where it has several, those within 0.1 eV of that one were tested too, and some lower ones, as where its prefactor is large. Its rate adds the waiting time over any of them that lengthens the wait by a quarter or more in some method. An untested one may still be the slowest. A rate is along that one way, and counts no time in any minimum but the start. A hop's end may fall further. A single hop may be undone, so these aren't the activation energies of diffusion. A hop is a site's lowest of its sort in r²SCAN, even where the defect would sooner ionise. A site has no value where none of that sort was converged, and may have none where its search suggests a lower one, so those that have one needn't be typical. Nor has it one in a method in which the hop is shallow, with a filled level at its start or a counted saddle over the conduction edge or within 0.3 eV of it. Rates are from harmonic transition-state theory with quantum modes and no thermal expansion, times Skodje and Truhlar's tunnelling factor for a parabolic barrier. A prefactor is one saddle's rate divided by exp(−barrier/kT), so it includes the zero-point energy, which the barrier leaves out. Every method's rate has r²SCAN's prefactor, in which any other mode within 15 cm⁻¹ of zero counts as 15. Two sites of a cell that give the same values, as where they lead to one form, count once. The methods share their sites, so they can agree on a difference that is only the sites' scatter, and the margin is only about one standard error of a difference. Against the RPA at the same structures, 36 barriers of defects with H were on average 12% lower in r²SCAN, and 7 to 8% in HSE06 and DD-PBE0, while HISS's scattered by 12%. For 24 of bare vacancies, the root mean square difference was 5% in HSE06 and DD-PBE0, 10% in r²SCAN and 14% in HISS. Converged again in cells eight times as large, in r²SCAN at the lower cutoff, 61 barriers moved by 0.10 eV (root mean square; 12% of their mean), and most where the defect rearranges the film widely. Nine more had saddles whose filled level lay over r²SCAN's conduction edge or within 0.3 eV of it, and at least four of those ionised. Even with their electrons kept at the defect, the nine fell by 25% on average (17% in HSE06 at those structures), and two by over 75%. We found no measured barrier or rate that is known to be this defect's, so these values are unchecked. Models of films' anneals and transistors' drift that were built on like calculations have missed their tests against measurements."], "members": [{"member": "In:Ga:Zn = 1:0:1, cooled at 10 K/ps", "note": "Over 4 of 7 sites, with a standard error of about 0.55. In r²SCAN the hop is shallow at 4 of them, where a larger cell would probably lower its barrier.", "HSE06": 3.8, "DD-PBE0": 3.7, "HISS": 2.9, "HSE06, relaxed": 3.8}, {"member": "In:Ga:Zn = 2:1:2, cooled at 10 K/ps", "note": "Over 6 of 7 sites, with a standard error of about 1.26. In r²SCAN the hop is shallow at 3 of them, where a larger cell would probably lower its barrier.", "HSE06": 2.0, "DD-PBE0": 1.7, "HISS": 0.3, "HSE06, relaxed": 1.9}, {"member": "In:Ga:Zn = 1:1:1, cooled at 10 K/ps", "note": "Over 13 of 16 sites, with a standard error of about 0.51. In r²SCAN the hop is shallow at 3 of them, where a larger cell would probably lower its barrier.", "HSE06": 3.8, "DD-PBE0": 3.4, "HISS": 2.4, "HSE06, relaxed": 3.8}, {"member": "In:Ga:Zn = 1:2:1, cooled at 10 K/ps", "note": "Over 8 of 8 sites, with a standard error of about 0.65. In r²SCAN the hop is shallow at 2 of them, where a larger cell would probably lower its barrier.", "HSE06": 3.9, "DD-PBE0": 3.4, "HISS": 2.3, "HSE06, relaxed": 3.9}, {"member": "In:Ga:Zn = 1:4:1, cooled at 10 K/ps", "note": "Over 5 of 8 sites, with a standard error of about 0.42.", "r²SCAN": 3.6, "HSE06": 2.9, "DD-PBE0": 2.3, "HISS": 0.9, "HSE06, relaxed": 2.9}], "agreement": {"margin": 1.78, "all methods": {"on_each_member's_sign": {"agree": 3, "disagree": 0, "too_close_to_tell": 2}, "on_each_pair's_order": {"agree": 1, "disagree": 0, "too_close_to_tell": 9}}, "DD-PBE0 against HSE06": {"on_each_member's_sign": {"agree": 4, "disagree": 0, "too_close_to_tell": 1}, "on_each_pair's_order": {"agree": 1, "disagree": 0, "too_close_to_tell": 9}, "mean_difference": -0.38, "mean_absolute_difference_as_percent_of_the_mean_size": 11.6, "mean_absolute_difference_in_changes_between_members_as_percent_of_their_mean_size": null}, "HISS against HSE06": {"on_each_member's_sign": {"agree": 3, "disagree": 0, "too_close_to_tell": 2}, "on_each_pair's_order": {"agree": 3, "disagree": 0, "too_close_to_tell": 7}, "mean_difference": -1.52, "mean_absolute_difference_as_percent_of_the_mean_size": 46.3, "mean_absolute_difference_in_changes_between_members_as_percent_of_their_mean_size": null}, "HSE06, relaxed against HSE06": {"on_each_member's_sign": {"agree": 5, "disagree": 0}, "on_each_pair's_order": {"agree": 3, "disagree": 0, "too_close_to_tell": 7}, "mean_difference": -0.02, "mean_absolute_difference_as_percent_of_the_mean_size": 0.6, "mean_absolute_difference_in_changes_between_members_as_percent_of_their_mean_size": null}}}, {"quantity": "the mean over sites of the barrier of the lowest hop found at charge 0 (from two H on metals to one H on metal and a hydroxyl), in eV", "methods_and_checks": ["Plane-wave PAW DFT, in periodic amorphous cells of about 72 metal atoms that a learned potential quenched and r²SCAN relaxed. r²SCAN found the structures, and the hybrids are single points there. DD-PBE0 has 1/ε∞ of exact exchange, and HISS is a double range-separated hybrid. \"HSE06, relaxed\" is no single point, but has each structure converged again in HSE06. At each charge DFT relaxed starting structures about the site, and for a full shell that stayed there a learned potential proposed more. The lowest form at the site was taken, which needn't be the lowest in the cell. Where hops were searched, it then settled, step by step, into any lower minimum that it reaches with its electrons kept, either over less than 0.2 eV or, if that minimum is no hop away, by a way no higher than its lowest hop. Values are for the settled form unless they say otherwise. At charge 0 only forms with both H on metals were searched, and others may lie lower. At +2, which was searched less widely, the pair is H₂, or one H on metal with a hydroxyl near it. A hop moves an O or H by over 1.5 Å to another site, or changes what an H is bonded to. It keeps any trapped electrons at every minimum and saddle on its way, and in r²SCAN has a barrier back of at least 0.15 eV. Its barrier is r²SCAN's highest saddle over the start, with no zero-point energy or correction for images. Where it has several, those within 0.1 eV of that one were tested too, and some lower ones, as where its prefactor is large. Its rate adds the waiting time over any of them that lengthens the wait by a quarter or more in some method. An untested one may still be the slowest. A rate is along that one way, and counts no time in any minimum but the start. A hop's end may fall further. A single hop may be undone, so these aren't the activation energies of diffusion. A hop is a site's lowest of its sort in r²SCAN, even where the defect would sooner ionise. A site has no value where none of that sort was converged, and may have none where its search suggests a lower one, so those that have one needn't be typical. Nor has it one in a method in which the hop is shallow, with a filled level at its start or a counted saddle over the conduction edge or within 0.3 eV of it. Two sites of a cell that give the same values, as where they lead to one form, count once. The methods share their sites, so they can agree on a difference that is only the sites' scatter, and the margin is only about one standard error of a difference. Against the RPA at the same structures, 36 barriers of defects with H were on average 12% lower in r²SCAN, and 7 to 8% in HSE06 and DD-PBE0, while HISS's scattered by 12%. For 24 of bare vacancies, the root mean square difference was 5% in HSE06 and DD-PBE0, 10% in r²SCAN and 14% in HISS. Converged again in cells eight times as large, in r²SCAN at the lower cutoff, 61 barriers moved by 0.10 eV (root mean square; 12% of their mean), and most where the defect rearranges the film widely. Nine more had saddles whose filled level lay over r²SCAN's conduction edge or within 0.3 eV of it, and at least four of those ionised. Even with their electrons kept at the defect, the nine fell by 25% on average (17% in HSE06 at those structures), and two by over 75%. We found no measured barrier or rate that is known to be this defect's, so these values are unchecked. Models of films' anneals and transistors' drift that were built on like calculations have missed their tests against measurements."], "members": [{"member": "In:Ga:Zn = 1:0:1, cooled at 10 K/ps", "note": "Over 4 of 7 sites, with a standard error of about 0.33. In r²SCAN the hop is shallow at 3 of them, where a larger cell would probably lower its barrier.", "HSE06": 1.04, "DD-PBE0": 1.06, "HISS": 1.21, "HSE06, relaxed": 1.04}, {"member": "In:Ga:Zn = 2:1:2, cooled at 10 K/ps", "note": "Over 7 of 7 sites, with a standard error of about 0.14. In r²SCAN the hop is shallow at 3 of them, where a larger cell would probably lower its barrier.", "HSE06": 1.26, "DD-PBE0": 1.29, "HISS": 1.45, "HSE06, relaxed": 1.27}, {"member": "In:Ga:Zn = 1:1:1, cooled at 10 K/ps", "note": "Over 11 of 16 sites, with a standard error of about 0.10.", "r²SCAN": 1.23, "HSE06": 1.3, "DD-PBE0": 1.34, "HISS": 1.54, "HSE06, relaxed": 1.3}, {"member": "In:Ga:Zn = 1:2:1, cooled at 10 K/ps", "note": "Over 6 of 8 sites, with a standard error of about 0.10.", "r²SCAN": 1.12, "HSE06": 1.16, "DD-PBE0": 1.21, "HISS": 1.35, "HSE06, relaxed": 1.16}, {"member": "In:Ga:Zn = 1:4:1, cooled at 10 K/ps", "note": "Over 7 of 8 sites, with a standard error of about 0.17.", "r²SCAN": 1.06, "HSE06": 1.11, "DD-PBE0": 1.17, "HISS": 1.34, "HSE06, relaxed": 1.11}], "agreement": {"margin": 0.46, "all methods": {"on_each_member's_sign": {"agree": 5, "disagree": 0}, "on_each_pair's_order": {"agree": 0, "disagree": 0, "too_close_to_tell": 10}}, "DD-PBE0 against HSE06": {"on_each_member's_sign": {"agree": 5, "disagree": 0}, "on_each_pair's_order": {"agree": 0, "disagree": 0, "too_close_to_tell": 10}, "mean_difference": 0.04, "mean_absolute_difference_as_percent_of_the_mean_size": 3.4, "mean_absolute_difference_in_changes_between_members_as_percent_of_their_mean_size": null}, "HISS against HSE06": {"on_each_member's_sign": {"agree": 5, "disagree": 0}, "on_each_pair's_order": {"agree": 0, "disagree": 0, "too_close_to_tell": 10}, "mean_difference": 0.204, "mean_absolute_difference_as_percent_of_the_mean_size": 17.4, "mean_absolute_difference_in_changes_between_members_as_percent_of_their_mean_size": null}, "HSE06, relaxed against HSE06": {"on_each_member's_sign": {"agree": 5, "disagree": 0}, "on_each_pair's_order": {"agree": 0, "disagree": 0, "too_close_to_tell": 10}, "mean_difference": 0.002, "mean_absolute_difference_as_percent_of_the_mean_size": 0.2, "mean_absolute_difference_in_changes_between_members_as_percent_of_their_mean_size": null}, "r²SCAN against HSE06": {"on_each_member's_sign": {"agree": 3, "disagree": 0}, "on_each_pair's_order": {"agree": 0, "disagree": 0, "too_close_to_tell": 3}, "mean_difference": -0.0533, "mean_absolute_difference_as_percent_of_the_mean_size": 4.5, "mean_absolute_difference_in_changes_between_members_as_percent_of_their_mean_size": null}}}, {"quantity": "the mean over sites of log10 of the rate per second of the lowest hop found at charge 0 (from two H on metals to one H on metal and a hydroxyl), at 400 °C", "methods_and_checks": ["Plane-wave PAW DFT, in periodic amorphous cells of about 72 metal atoms that a learned potential quenched and r²SCAN relaxed. r²SCAN found the structures, and the hybrids are single points there. DD-PBE0 has 1/ε∞ of exact exchange, and HISS is a double range-separated hybrid. \"HSE06, relaxed\" is no single point, but has each structure converged again in HSE06. At each charge DFT relaxed starting structures about the site, and for a full shell that stayed there a learned potential proposed more. The lowest form at the site was taken, which needn't be the lowest in the cell. Where hops were searched, it then settled, step by step, into any lower minimum that it reaches with its electrons kept, either over less than 0.2 eV or, if that minimum is no hop away, by a way no higher than its lowest hop. Values are for the settled form unless they say otherwise. At charge 0 only forms with both H on metals were searched, and others may lie lower. At +2, which was searched less widely, the pair is H₂, or one H on metal with a hydroxyl near it. A hop moves an O or H by over 1.5 Å to another site, or changes what an H is bonded to. It keeps any trapped electrons at every minimum and saddle on its way, and in r²SCAN has a barrier back of at least 0.15 eV. Its barrier is r²SCAN's highest saddle over the start, with no zero-point energy or correction for images. Where it has several, those within 0.1 eV of that one were tested too, and some lower ones, as where its prefactor is large. Its rate adds the waiting time over any of them that lengthens the wait by a quarter or more in some method. An untested one may still be the slowest. A rate is along that one way, and counts no time in any minimum but the start. A hop's end may fall further. A single hop may be undone, so these aren't the activation energies of diffusion. A hop is a site's lowest of its sort in r²SCAN, even where the defect would sooner ionise. A site has no value where none of that sort was converged, and may have none where its search suggests a lower one, so those that have one needn't be typical. Nor has it one in a method in which the hop is shallow, with a filled level at its start or a counted saddle over the conduction edge or within 0.3 eV of it. Rates are from harmonic transition-state theory with quantum modes and no thermal expansion, times Skodje and Truhlar's tunnelling factor for a parabolic barrier. A prefactor is one saddle's rate divided by exp(−barrier/kT), so it includes the zero-point energy, which the barrier leaves out. Every method's rate has r²SCAN's prefactor, in which any other mode within 15 cm⁻¹ of zero counts as 15. Two sites of a cell that give the same values, as where they lead to one form, count once. The methods share their sites, so they can agree on a difference that is only the sites' scatter, and the margin is only about one standard error of a difference. Against the RPA at the same structures, 36 barriers of defects with H were on average 12% lower in r²SCAN, and 7 to 8% in HSE06 and DD-PBE0, while HISS's scattered by 12%. For 24 of bare vacancies, the root mean square difference was 5% in HSE06 and DD-PBE0, 10% in r²SCAN and 14% in HISS. Converged again in cells eight times as large, in r²SCAN at the lower cutoff, 61 barriers moved by 0.10 eV (root mean square; 12% of their mean), and most where the defect rearranges the film widely. Nine more had saddles whose filled level lay over r²SCAN's conduction edge or within 0.3 eV of it, and at least four of those ionised. Even with their electrons kept at the defect, the nine fell by 25% on average (17% in HSE06 at those structures), and two by over 75%. We found no measured barrier or rate that is known to be this defect's, so these values are unchecked. Models of films' anneals and transistors' drift that were built on like calculations have missed their tests against measurements."], "members": [{"member": "In:Ga:Zn = 1:0:1, cooled at 10 K/ps", "note": "Over 4 of 7 sites, with a standard error of about 2.45. In r²SCAN the hop is shallow at 3 of them, where a larger cell would probably lower its barrier.", "HSE06": 5.6, "DD-PBE0": 5.4, "HISS": 4.3, "HSE06, relaxed": 5.6}, {"member": "In:Ga:Zn = 2:1:2, cooled at 10 K/ps", "note": "Over 7 of 7 sites, with a standard error of about 0.87. In r²SCAN the hop is shallow at 3 of them, where a larger cell would probably lower its barrier.", "HSE06": 4.6, "DD-PBE0": 4.4, "HISS": 3.2, "HSE06, relaxed": 4.5}, {"member": "In:Ga:Zn = 1:1:1, cooled at 10 K/ps", "note": "Over 11 of 16 sites, with a standard error of about 0.65.", "r²SCAN": 5.0, "HSE06": 4.5, "DD-PBE0": 4.2, "HISS": 2.7, "HSE06, relaxed": 4.5}, {"member": "In:Ga:Zn = 1:2:1, cooled at 10 K/ps", "note": "Over 6 of 8 sites, with a standard error of about 0.65.", "r²SCAN": 5.2, "HSE06": 4.8, "DD-PBE0": 4.5, "HISS": 3.4, "HSE06, relaxed": 4.8}, {"member": "In:Ga:Zn = 1:4:1, cooled at 10 K/ps", "note": "Over 7 of 8 sites, with a standard error of about 1.11.", "r²SCAN": 6.0, "HSE06": 5.6, "DD-PBE0": 5.1, "HISS": 3.9, "HSE06, relaxed": 5.6}], "agreement": {"margin": 3.46, "all methods": {"on_each_member's_sign": {"agree": 2, "disagree": 0, "too_close_to_tell": 3}, "on_each_pair's_order": {"agree": 0, "disagree": 0, "too_close_to_tell": 10}}, "DD-PBE0 against HSE06": {"on_each_member's_sign": {"agree": 5, "disagree": 0}, "on_each_pair's_order": {"agree": 0, "disagree": 0, "too_close_to_tell": 10}, "mean_difference": -0.3, "mean_absolute_difference_as_percent_of_the_mean_size": 6.0, "mean_absolute_difference_in_changes_between_members_as_percent_of_their_mean_size": null}, "HISS against HSE06": {"on_each_member's_sign": {"agree": 2, "disagree": 0, "too_close_to_tell": 3}, "on_each_pair's_order": {"agree": 0, "disagree": 0, "too_close_to_tell": 10}, "mean_difference": -1.52, "mean_absolute_difference_as_percent_of_the_mean_size": 30.3, "mean_absolute_difference_in_changes_between_members_as_percent_of_their_mean_size": null}, "HSE06, relaxed against HSE06": {"on_each_member's_sign": {"agree": 5, "disagree": 0}, "on_each_pair's_order": {"agree": 0, "disagree": 0, "too_close_to_tell": 10}, "mean_difference": -0.02, "mean_absolute_difference_as_percent_of_the_mean_size": 0.4, "mean_absolute_difference_in_changes_between_members_as_percent_of_their_mean_size": null}, "r²SCAN against HSE06": {"on_each_member's_sign": {"agree": 3, "disagree": 0}, "on_each_pair's_order": {"agree": 0, "disagree": 0, "too_close_to_tell": 3}, "mean_difference": 0.433, "mean_absolute_difference_as_percent_of_the_mean_size": 8.7, "mean_absolute_difference_in_changes_between_members_as_percent_of_their_mean_size": null}}}]}